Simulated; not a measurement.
{"formula": "Ca2Te3O8", "space_group": "C2/c", "property": "electric field gradients and quadrupole couplings", "method": {"name": "r²SCAN", "program": "dft", "known_error": "In our tests on 74 crystals, 83 quadrupole couplings of various elements lay typically 10% from the measured ones, and within 25% four times in five, though small ones can be far off."}, "notes": ["The gradients are for atoms at rest. Vzz is the tensor's principal value of largest size. A coupling is the size of eQVzz/h, for the isotope's tabulated quadrupole moment Q (Stone, IAEA, INDC(NDS)-0833, 2021). A site's number counts its element's sites in the structure's order.", "Spin–orbit coupling is left out, which can move the gradients at and beside Te. In our tests it moved some heavy elements' by next to nothing, and Bi's in Bi₂Se₃ by over half.", "The remaining notes are on the crystal's structure and ground state.", "The gap in r²SCAN is typically 20 to 30% too narrow, by our tests."], "caution": "Some of these results are doubtful; see the notes after them.", "values": {"sites": {"Ca": {"Vzz_1e21_V_per_m2": 1.56, "asymmetry": 0.99, "isotope": "43Ca", "quadrupole_coupling_size_MHz": 1.54, "highest_NQR_line_MHz": 0.295}, "Te1": {"Vzz_1e21_V_per_m2": -55.0, "asymmetry": 0.89}, "Te2": {"Vzz_1e21_V_per_m2": -50.0, "asymmetry": 0.42}, "O1": {"Vzz_1e21_V_per_m2": 11.8, "asymmetry": 0.22, "Vzz_axis": "towards a neighbouring Te", "isotope": "17O", "quadrupole_coupling_size_MHz": 7.3, "highest_NQR_line_MHz": 2.17}, "O2": {"Vzz_1e21_V_per_m2": 10.6, "asymmetry": 0.5, "Vzz_axis": "at 13° to its shortest bond (to Te)", "isotope": "17O", "quadrupole_coupling_size_MHz": 6.55, "highest_NQR_line_MHz": 1.88}, "O3": {"Vzz_1e21_V_per_m2": 10.7, "asymmetry": 0.11, "Vzz_axis": "towards a neighbouring Te", "isotope": "17O", "quadrupole_coupling_size_MHz": 6.62, "highest_NQR_line_MHz": 1.98}, "O4": {"Vzz_1e21_V_per_m2": 11.1, "asymmetry": 0.17, "Vzz_axis": "towards a neighbouring Te", "isotope": "17O", "quadrupole_coupling_size_MHz": 6.86, "highest_NQR_line_MHz": 2.05}}}, "structure": {"cell": {"a": 13.518, "b": 5.774, "c": 12.435, "beta": 96.18}, "sites": [["Ca", "8f", 0.2272, 0.1898, 0.3534], ["Te", "4e", 0, 0.8813, 0.25], ["Te", "8f", 0.1417, 0.1729, 0.0648], ["O", "8f", 0.0666, 0.0786, 0.3509], ["O", "8f", 0.1199, 0.0971, 0.6522], ["O", "8f", 0.1973, 0.3447, 0.1825], ["O", "8f", 0.244, 0.4835, 0.974]], "relaxed_in": "r²SCAN", "starting_structure": "a guess, made by putting other elements into another crystal's structure, and relaxing or resizing it with learned potentials"}, "ground_state": {"method": "r²SCAN", "program": "dft", "energy_above_hull_meV_per_atom": 16, "magnetic_order": "none"}, "notes_on_the_results": {"notes": ["By Löwdin's projections, O1's p orbital along the axis of Vzz holds 1.47 electrons, and the two across it 1.80 each on average; O3's p orbital along the axis of Vzz holds 1.48 electrons, and the two across it 1.79 each on average; O4's p orbital along the axis of Vzz holds 1.48 electrons, and the two across it 1.79 each on average. These counts move charge from anions to cations, so they compare only between sites with like neighbours, and to about 0.03 electron. In our tests such counts followed large changes of a gradient, but not always those of about 10%.", "Where the asymmetry is near 1, Vzz's sign and axis say little.", "The remaining notes are on the crystal's structure and ground state.", "Another structure of this formula, one built by analogy with a form of Pb₂Te₃O₈, in space group Cmcm, lies 12 meV per atom below the crystal."]}, "run_times": {"this_property": ["r²SCAN single point with electric field gradients (26 atoms, 96 k-points): 15 s on 16 vCPUs (AMD EPYC).", "r²SCAN single point (26 atoms, 96 k-points): 25 s on 16 vCPUs (AMD EPYC).", "Together these used 11 vCPU-minutes."]}}